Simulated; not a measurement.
{"formula": "K3AcPu2S6", "space_group": "C2/m", "property": "refractive index and optical absorption", "method": {"name": "r²SCAN+rVV10 by independent particles, moved to HSE06's gap, without excitons, local fields, phonons or spin–orbit coupling", "program": "dft", "known_error": "We have no test on magnets, and in our tests on 54 other crystals with direct gaps over 1.2 eV, it missed the refractive index measured below the gap by 3% on average."}, "notes": ["Spin–orbit coupling, which is left out, splits a partly filled f shell, and may change the gap and this spectrum markedly.", "The onsets share the error of HSE06's gap. We have no test on such magnets, and in our tests on four magnetic dioxides of actinides HSE06 missed the measured gap by 0.3 eV on average.", "The remaining notes are on the crystal's structure and ground state.", "A partly filled 5f shell has several states in r²SCAN, and a calculation can end in one that is up to 0.1 eV per atom above the lowest, with another gap and another ranking of the magnetic orders.", "r²SCAN puts the filled 5f levels of plutonium too high and the empty ones too low, so the real gap may be much wider than r²SCAN's.", "r²SCAN+rVV10 can choose the wrong magnetic order, or give one to a crystal that really has none."], "caution": "Some of these results are doubtful; see the notes after them.", "values": {"refractive_index_at_long_wavelengths": 2.1, "electronic_permittivity": 4.4, "refractive_index_at_589_nm": 2.19, "refractive_index_at_589_nm_by_polarisation": {"nearly perpendicular to the ab plane": 2.04, "at 5° from a": 2.25, "along b": 2.28}, "birefringence_at_long_wavelengths": 0.172, "birefringence_at_589_nm": 0.235, "abbe_number": null, "onset_of_direct_absorption_at_1_per_μm_eV": 2.72, "onset_above_band_gap_eV": 0.47, "onset_of_direct_absorption_at_10_per_μm_eV": 3.84, "direct_absorption_at_589_nm_per_μm": 0, "efficiency_of_an_ideal_solar_cell_0.5_μm_thick_by_direct_absorption_percent": 7.2}, "structure": {"cell": {"a": 7.355, "b": 12.656, "c": 7.653, "beta": 108.7}, "sites": [["K", "2a", 0, 0, 0], ["K", "4g", 0, 0.3349, 0], ["Ac", "2d", 0, 0.5, 0.5], ["Pu", "4h", 0, 0.1667, 0.5], ["S", "4i", 0.2227, 0, 0.7102], ["S", "8j", 0.2439, 0.3258, 0.7102]], "relaxed_in": "r²SCAN+rVV10", "starting_structure": "a calculated one from the Alexandria database"}, "ground_state": {"method": "r²SCAN+rVV10", "program": "dft", "energy_above_hull_meV_per_atom": 9, "magnetic_order": "ferromagnetic", "kind_of_order_is_decided_in_this_method": false}, "notes_on_the_results": {"notes": ["Every transition is moved up by 1.81 eV, which makes the least direct gap 2.54 eV, as in HSE06. The band gap in HSE06 is 2.25 eV, and without phonons nothing is absorbed between the two.", "The transition across r²SCAN+rVV10's least direct gap, at Γ, is forbidden or nearly so: its Kane energy 2|p|²/m is under 0.01 eV. The first transition at that point whose mean Kane energy is 1 eV or more lies 1.85 eV higher.", "Some polarisation reaches 1 per μm at 2.70 eV, and at 2.92 eV all of them do, a spread of 0.22 eV. The first polarisation lies nearly perpendicular to the bc plane and the last nearly perpendicular to the ab plane, 65° apart.", "Up to 10 eV, the mean ε₂, smoothed by 0.1 eV, has peaks of 0.65 at 2.9 eV, 2.2 at 4.6 eV and 6.3 at 9.0 eV.", "The mean index rises by 0.1067 from 656 to 486 nm, for an Abbe number of 11.2, which doesn't count, since the crystal absorbs at or near those wavelengths.", "Sunlight (AM1.5G) offers 9.8 mA/cm² above the band gap of 2.25 eV, of which a film 500 nm thick on a mirror, with no reflection at its front, absorbs 4.1 by direct transitions. With only the radiative loss of a perfect absorber with that gap, a film's efficiency would be 7.2%. That is as uncertain as the absorption near the edge.", "The shift exceeds the gap that it corrects, so the strength of the absorption near the edge is uncertain. Where that absorption is strong, the index is uncertain too, even at long wavelengths. In a magnet one shift for all transitions is crude, and those within an ion's own shell, which colour many such crystals, are missing. With Pu, spin–orbit coupling could lower the edge by anything from almost nothing to about 1.2 eV, and no value from this spectrum is corrected for that. If p, d or f levels of Pu form a band edge, spin–orbit coupling mixes them, which can brighten a weak or forbidden transition, though not one that parity forbids, and can shrink the spread between polarisations. r²SCAN+rVV10 misplaces the f levels of Pu, so the transitions from or to them are unreliable.", "The remaining notes are on the crystal's structure and ground state.", "The ground state's moments on plutonium are the spins alone, without the orbital moments that spin–orbit coupling brings. The real moments on plutonium, and their order, may be quite different, or they may vanish.", "The magnetic order is undecided, since the lowest states are too close to rank with confidence.", "The gap depends on the order: in r²SCAN+rVV10 and on the same k-points, another state, with opposed spins and no net moment, has a gap that is 0.20 eV wider."]}, "run_times": {"this_property": ["HSE06 single point with band energies, 2 runs (12 atoms, 3×3×3 k-mesh, bands at 5 k-points, spin-polarised): 3.5 to 5.1 min each on 32 vCPUs.", "PBEsol+U single point, 2 runs (12 atoms, 8 k-points, spin-polarised): 19 to 32 s each on 4 vCPUs (Intel Xeon).", "PBEsol+U search for the lowest filling of the orbitals (12 atoms, 8 k-points, spin-polarised, light settings): 1.7 min on 4 vCPUs (Intel Xeon).", "r²SCAN+rVV10 single point with independent-particle optics, 2 runs (12 atoms, 144 k-points, spin-polarised): 2.2 min (1 k-point for the optics, 55 empty bands) and 9.1 min (97 empty bands, k·p interpolation between the k-points) on 16 vCPUs (Intel Xeon).", "Together these used 7.7 vCPU-hours."]}}